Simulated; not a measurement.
{"formula": "MgInSn4", "space_group": "C2/m", "property": "plasma frequency and Fermi velocity", "method": {"name": "r²SCAN", "program": "The DFT code and BoltzTraP2 26.3.1", "known_error": "In our tests on 28 metals, its plasma frequencies missed the measured ones by 13% in the median and were mostly too high, most of all in the magnets Fe and FeSn, at 1.7 and 2.6 times the measured."}, "notes": ["BoltzTraP2 interpolated the bands from 16679 irreducible k-points. The sums over the Fermi surface are at 300 K, without spin–orbit coupling. The plasma frequency is Drude's, unscreened. All electrons are taken to have one mean free path λ, which isn't calculated. Correlations that make electrons heavier are left out.", "The remaining notes are on the crystal's structure and ground state.", "r²SCAN puts grey tin, the reference for Sn, about 0.1 eV per atom too far below white tin, the metal (against the real difference in Mehl et al., arXiv:2010.07168). So a metal's formation energy can be about 0.1 eV too high for each Sn atom, as our fit to measured intermetallics also finds, with a wide scatter. That changes its energy above the hull only where elemental Sn is a competing phase."], "values": {"plasma_frequency_eV": 7.37, "rms_fermi_velocity_1e5_m_per_s": 10.9, "resistivity_times_mean_free_path_1e-16_ohm_m2": 10.5, "lowest_plasma_frequency_eV": 6.49, "highest_plasma_frequency_eV": 7.84, "resistivity_times_mean_free_path_along_best_axis_1e-16_ohm_m2": 9.38, "resistivity_times_mean_free_path_along_worst_axis_1e-16_ohm_m2": 13.2}, "structure": {"cell": {"a": 6.917, "b": 12.065, "c": 4.262, "beta": 116.64}, "sites": [["Mg", "2a", 0, 0, 0], ["In", "2d", 0, 0.5, 0.5], ["Sn", "8j", 0.2483, 0.1603, 0.7466]], "relaxed_in": "r²SCAN", "starting_structure": "a calculated one from the Alexandria database"}, "ground_state": {"method": "r²SCAN", "program": "dft", "energy_above_hull_meV_per_atom": 134, "magnetic_order": "none"}, "notes_on_the_results": {"notes": ["The plasma frequency is 7.84 eV at 22° from the normal to the ab plane, 7.70 along b and 6.49 along [10−1], with a root mean square of 7.37. On their own k-mesh, these sums have 0.47 states per eV and atom at the Fermi level.", "The resistivity times λ is 9.38 × 10⁻¹⁶ Ω m² at 12° from the normal to the ab plane, 9.55 along b and 13.2 at 12° from a, with a harmonic mean of 10.5."]}, "run_times": {"this_property": ["r²SCAN single point with band energies, 18 runs (6 atoms, 280 k-points): from 8 s (bands at 320 k-points) to 38 s (bands at 2,711 k-points) on 16 vCPUs (AMD EPYC), summing to 6.8 min.", "BoltzTraP2, band interpolation and Boltzmann transport, 4 runs (6 atoms, 6 bands): from 10 s (151 irreducible k-points) to 51 s (2,730 irreducible k-points) on 4 vCPUs (AMD EPYC), summing to 85 s.", "BoltzTraP2, band interpolation and Boltzmann transport, 2 runs (6 atoms, 6 bands): 2.8 min (8,134 irreducible k-points) and 15 min (16,679 irreducible k-points) on 32 vCPUs (Intel Xeon).", "Together these used 12 vCPU-hours."]}}